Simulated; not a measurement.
{"formula": "LiRu2B2", "space_group": "P4/mbm", "property": "orbital make-up of the electronic states", "method": {"name": "r²SCAN, with Löwdin's projections of the states", "program": "our DFT code", "known_error": "In our tests on 61 crystals, our DFT code and VASP agreed within 0.05 eV on a centre and 1 point on a share nine times in ten, but another choice of orbitals often changes a share by 10 to 60% of itself, and typically moves a centre by 0.1 eV, or by 0.3 for an early metal's d and 0.7 for a metal's p."}, "notes": ["Our DFT code projects the states on free atoms' orbitals, made orthogonal by Löwdin's method, and our own script averages over energy, so counts and shares are approximate.", "A shell's centre is the mean energy of the middle 80% of its filled states, over all its element's atoms, and its marks are the means around their 10% and 90% points. Its count includes its share of the bonds, so a formally empty shell has one too.", "Energies are from the Fermi level, and states are counted down to −12 eV, or −17 for B 2p. A shell may have gaps between its marks, so its centre is a mean and needn't be a level. Weight in a distant band can pull a mark far out, and the centre too.", "Densities of states are of both spins, and are converged to about 5%, except beside narrow peaks and in dips. Those at the Fermi level are averaged over about 0.1 eV, so beside a steep edge they take in its tail.", "The rest of the states lies in shells that aren't named, such as most elements' outer s, or in no orbital, as between the atoms. Most metals' empty p shells aren't projected on, so their neighbours' counts and shares take in part of that weight."], "values": {"filled_shells": {"Ru 4d": {"electrons_per_atom": 7.3, "centre_eV": -3.56, "lower_mark_eV": -6.9, "upper_mark_eV": -1.1}, "B 2p": {"electrons_per_atom": 2.4, "centre_eV": -5.08, "lower_mark_eV": -8.6, "upper_mark_eV": -2.4}}, "states_at_the_fermi_level_per_eV_per_atom": 0.41, "mean_states_per_eV_per_atom_in_ranges_from_the_fermi_level": {"−1.5 to 0 eV": 0.32, "−0.3 to 0 eV": 0.37, "0 to 0.3 eV": 0.39, "0 to 1.5 eV": 0.45}, "shares_at_the_fermi_level_percent": {"Ru 4d": 87, "B 2p": 7, "the rest": 6}, "states_at_the_fermi_level_per_eV_per_atom_of_its_element": {"Ru 4d": 0.89, "B 2p": 0.068}}, "structure": {"cell": {"a": 5.774, "c": 2.87}, "sites": [["Li", "2a", 0, 0, 0], ["Ru", "4h", 0.1708, 0.6708, 0.5], ["B", "4g", 0.3816, 0.8816, 0]], "relaxed_in": "r²SCAN", "starting_structure": "a calculated one from the Open Quantum Materials Database"}, "ground_state": {"method": "r²SCAN", "program": "our DFT code", "energy_above_hull_meV_per_atom": 0, "magnetic_order": "none"}, "notes_on_the_results": {"notes": ["Within 1.5 eV of the Fermi level the density of states, per eV and atom and averaged over about 0.1 eV, is highest (0.62) at +1.40 eV. Within 1.5 eV of the Fermi level it is lowest (0.13) at −0.70 eV."]}, "run_times": {"this_property": ["Our DFT code, r²SCAN single point with density of states (10 atoms, 432 k-points, 3,312-point k-mesh for the density of states): 23 s on 16 vCPUs (Intel Xeon)."]}}